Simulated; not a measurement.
{"formula": "Sc5AuGa2", "space_group": "I4/mcm", "property": "Bader charges", "method": {"name": "r²SCAN, with Bader's analysis of the density", "program": "our DFT code", "known_error": "In our tests on over 100 crystals, our DFT code's and VASP's mean charges of an element differed by 0.01 e in the median, and by about 0.3 e at most, in perchlorates, where our DFT code's match a calculation with all the electrons."}, "notes": ["A Bader charge is not an oxidation state: in a salt it's usually smaller, and in an alloy it also counts how the atoms share the space.", "Our own script averages the atoms' charges, and gives any maximum of the density on a bond between two like atoms of a non-metal or metalloid to those atoms.", "Electrons between the atoms, as in an electride, count as an atom's unless the density has a maximum there.", "The values leave out spin–orbit coupling."], "structure": {"cell": {"a": 7.044, "c": 13.464}, "sites": [["Sc", "4c", 0, 0, 0], ["Sc", "16l", 0.1711, 0.6711, 0.1471], ["Au", "4a", 0, 0, 0.25], ["Ga", "8h", 0.3744, 0.8744, 0]], "relaxed_in": "r²SCAN", "starting_structure": "a calculated one from the Alexandria database"}, "values": {"mean_charges_e": {"Sc": 1.41, "Au": -3.07, "Ga": -2.0}, "mean_basin_volumes_Å3": {"Sc": 13.6, "Au": 41.7, "Ga": 28.7}}, "ground_state": {"method": "r²SCAN", "program": "our DFT code", "energy_above_hull_meV_per_atom": 49, "magnetic_order": "none"}, "run_times": {"this_property": ["Our DFT code, r²SCAN single point with Bader charges (16 atoms, 245 k-points): 43 s on 4 vCPUs (AMD EPYC)."]}}